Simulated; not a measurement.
{"fragment": "C2H5", "formula": "C2H5", "face": "C54-TiSi₂(131)", "about": "Part of a network of reactions for the thermal atomic layer deposition of TiSi2 on itself. The slab was cut from the crystal at rev-vdW-DF2's lattice (a = 4.805, b = 8.267, c = 8.541 Å), and is 7.5 Å thick, with its lowest 50% of atoms held and Si and Ti outermost. In rev-vdW-DF2 its surface energy is 10% above that of the lowest face that was tried, (111), at chemical potentials midway between those of the film's equilibria with its two neighbouring solids. In rev-vdW-DF2's tests of this slab with Cl, CO and an adatom, a finer k-mesh than the energies' moved an energy of adsorption by up to 0.01 eV (0.8%), a wider cell (where the site was the same) by 0.008 eV (0.5%), and more held layers by 0.01 eV (0.7%), where the percentages are of those energies' mean size. By rev-vdW-DF2's static energies this ending would take up more Si even at the film's Si-poor limit, so a lone fragment here binds to a face that would probably be partly covered. The film is taken to be this form of the crystal, though it may grow in another, or be amorphous.", "method": "Plane-wave PAW DFT. rev-vdW-DF2 made the structures and vibrations, from starts that learned potentials proposed, and r²SCAN+rVV10, optB88-vdW and RPBE are single points on those structures. optB88-vdW is close kin to rev-vdW-DF2, so their agreement shows little, and RPBE has no dispersion, so it binds large fragments too weakly. A star marks what is adsorbed. Each fragment is alone in its cell on a clean face, where a film that grows is crowded and rough. Energies are electronic, with no zero-point energy unless they say so. The slab is Ti24Si48, with its lowest 36 atoms held, in a cell of 1.11 nm² by 25 Å, with a dipole correction. Its k-mesh is 2×2 shifted for structures and 3×3 shifted for energies, which are extrapolated from a Gaussian smearing of 0.2 eV. Each energy had a search for lower electronic states. rev-vdW-DF2's also tested for a magnet, and the other methods have spin only where it found one. Free molecules and solids were relaxed in rev-vdW-DF2 too, in cells and meshes of their own, and each method has one cutoff for them and the slab. Atoms count as bonded within 1.22 times the sum of their covalent radii plus 0.1 Å, and hollows of different stacking aren't told apart. Wavenumbers are with the slab held still, so by the reduced mass the stretch of a bond to one of its atoms is too low, by up to about half where that atom is much the lighter.", "search": "The learned potential PET-MAD relaxed 40 starts, which were made by docking it at random sites. It then tried 16 changes to the lowest. Another learned potential relaxed 96 more starts. DFT relaxed 5 of the proposed structures.", "known_errors": ["Against 9 binding energies of H, O and small molecules on Ru, Rh and Ir, derived from measurements, the mean absolute error was 0.33 eV (29% of the mean size) in rev-vdW-DF2, 0.49 (43%) in r²SCAN+rVV10, 0.33 (29%) in optB88-vdW and 0.29 (25%) in RPBE. In rev-vdW-DF2, all of them were too strong. RPBE's error is mostly that of NH₃ and two alkanes, which it binds too weakly or not at all. In rev-vdW-DF2, 7 differences between them of over 0.2 eV (0.61 on average) were 25% off, and 100% had the right sign. So rev-vdW-DF2 missed our pass mark (0.2 eV and 25%, with differences under 50% off and 85% right in sign). Trends between faces are barely tested. No measured case had a halogen, a precursor or a large ligand, or was on Mo or a compound.", "A random 75 early fragments were searched again, about three times as hard and from another seed. In rev-vdW-DF2 that found a state over 0.1 eV lower (3% of a mean formation energy) in 6 of them, by at most 0.8 eV. The larger ones among them had had about 50 to 65 starts on PET-MAD, where later ones have 112."], "formation_energy_eV": {"reaction": "2 CH4(g) → C2H5* + 1.5 H2(g)", "rev-vdW-DF2": 0.62, "r²SCAN+rVV10": 0.67, "optB88-vdW": 0.61, "RPBE": 1.4, "range": "0.79 eV, 96% of their mean size (0.06 eV without RPBE)", "signs": "agree"}, "in_rev-vdW-DF2": {"bonded": "C to 1 Si; C to 1 Ti", "bonds_to_the_slab_Å": {"C1–Si(s)": [1.95], "C4–Ti(s)": [2.59]}, "own_bonds_Å": {"C1–H2": 1.1, "C1–H3": 1.1, "C1–C4": 1.53, "C4–H5": 1.12, "C4–H6": 1.1, "C4–H7": 1.12}, "bader_charge_e": -0.63, "bader_charges_e": {"C1": -0.58, "H2": 0.01, "H3": 0.01, "C4": -0.05, "H5": -0.03, "H6": 0.04, "H7": -0.03}, "work_function_eV": {"clean": 4.38, "with_it": 3.97}, "d_band_centre_of_the_bonded_atoms_when_clean_eV": 0.95, "largest_move_of_a_slab_atom_Å": 0.15, "poses_and_their_eV_above_it_on_the_structures_mesh": [["C to 1 Si; C to 1 Ti", 0.0], ["C to 1 Si", 0.1], ["C to 2 Ti; C to 1 Ti; H to 1 Ti", 0.11], ["C to 1 Si and 1 Ti; H to 1 Ti; C to 1 Ti", 0.17], ["C to 1 Si and 1 Ti; H to 1 Ti", 0.27]], "structure_Å": "C1 0.00 0.00 1.97; H2 -0.19 0.94 2.51; H3 -0.77 -0.72 2.28; C4 1.40 -0.53 2.30; H5 2.19 0.20 2.00; H6 1.56 -0.68 3.38; H7 1.57 -1.54 1.86; Si(s) -0.17 0.35 0.05; Ti(s) 2.44 -0.79 -0.05"}, "run_times": ["a search for a fragment's poses with the learned potential PET-MAD (79 atoms): 178 s on 16 vCPUs (Intel Xeon).", "relaxations with a learned potential, and not DFT (79 atoms): 16 s on one shared H100.", "rev-vdW-DF2 relaxation of a slab, 6 runs (72 to 79 atoms): 31 to 89 s each on 16 vCPUs (AMD EPYC).", "rev-vdW-DF2 single point on a slab, with a search for lower electronic states, 3 runs (72 to 79 atoms): 14 to 513 s each on 16 vCPUs (AMD EPYC, Intel Xeon).", "r²SCAN+rVV10 single point on a slab, with a search for lower electronic states, 2 runs (72 to 79 atoms): 104 to 267 s each on 16 vCPUs (AMD EPYC, Intel Xeon).", "optB88-vdW single point on a slab, with a search for lower electronic states, 2 runs (72 to 79 atoms): 31 to 67 s each on 16 vCPUs (AMD EPYC, Intel Xeon).", "RPBE single point on a slab, with a search for lower electronic states, 2 runs (72 to 79 atoms): 40 to 56 s each on 16 vCPUs (Intel Xeon).", "rev-vdW-DF2 force constants of an adsorbate by finite differences in the DFT code, 2 runs (79 atoms): 217 to 1,032 s each on 16 vCPUs (AMD EPYC, Intel Xeon)."]}